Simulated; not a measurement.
{"formula": "NbRhPdAu", "space_group": "I-4m2", "property": "plasma frequency and Fermi velocity", "method": {"name": "r²SCAN", "program": "The DFT code and BoltzTraP2 26.3.1", "known_error": "In our tests on 28 metals, its plasma frequencies missed the measured ones by 13% in the median and were mostly too high, most of all in the magnets Fe and FeSn, at 1.7 and 2.6 times the measured."}, "notes": ["BoltzTraP2 interpolated the bands from 301 irreducible k-points. The sums over the Fermi surface are at 300 K, without spin–orbit coupling. The plasma frequency is Drude's, unscreened. All electrons are taken to have one mean free path λ, which isn't calculated. Correlations that make electrons heavier are left out."], "structure": {"cell": {"a": 4.02, "c": 7.732}, "sites": [["Nb", "2a", 0, 0, 0], ["Rh", "2c", 0, 0.5, 0.25], ["Pd", "2d", 0, 0.5, 0.75], ["Au", "2b", 0, 0, 0.5]], "relaxed_in": "r²SCAN", "starting_structure": "a calculated one from the Alexandria database"}, "values": {"plasma_frequency_eV": 4.58, "rms_fermi_velocity_1e5_m_per_s": 5.47, "resistivity_times_mean_free_path_1e-16_ohm_m2": 13.6, "lowest_plasma_frequency_eV": 4.32, "highest_plasma_frequency_eV": 5.05, "resistivity_times_mean_free_path_along_best_axis_1e-16_ohm_m2": 10.8, "resistivity_times_mean_free_path_along_worst_axis_1e-16_ohm_m2": 15.6}, "ground_state": {"method": "r²SCAN", "program": "dft", "energy_above_hull_meV_per_atom": 30, "magnetic_order": "none"}, "notes_on_the_results": {"notes": ["The plasma frequency is 4.32 eV in the ab plane and 5.05 along c, with a root mean square of 4.58. On their own k-mesh, these sums have 0.42 states per eV and atom at the Fermi level.", "The resistivity times λ is 15.6 × 10⁻¹⁶ Ω m² in the ab plane and 10.8 along c, with a harmonic mean of 13.6."]}, "run_times": {"this_property": ["r²SCAN single point with band energies, 3 runs (4 atoms, 800 k-points): from 17 s (bands at 114 k-points) to 22 s (bands at 320 k-points) on 4 vCPUs (AMD EPYC), summing to 59 s.", "BoltzTraP2, band interpolation and Boltzmann transport, 2 runs (4 atoms, 4 bands): 10 s (301 irreducible k-points) and 11 s (114 irreducible k-points) on 4 vCPUs (AMD EPYC).", "Together these used 5.3 vCPU-minutes."]}}